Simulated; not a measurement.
{"formula": "Zn2Te3O8", "space_group": "C2/c", "property": "the electronic and static permittivities, Born charges and optical vibrations at Γ", "method": {"name": "the dielectric response, starting from the crystal as relaxed in revPBE", "program": "our DFT code", "run_in": "revPBE", "as_run": ["Our DFT code calculated the response to a field and the vibrations at Γ by perturbation theory in revPBE, for the relaxed crystal."], "by_quantity": ["birefringence: revPBE, of the electrons alone, at long wavelengths; in size", "refractive index: revPBE, of the electrons alone, at long wavelengths"], "in_general": "Perturbation theory gives the electronic permittivity and, except in most magnets, the Born charges. Where it can't take the ground state's functional, another stands in. Harmonic vibrations give the ions' part. Against measurements, r²SCAN's electronic permittivity was typically 5% off (HSE06's 2%), at worst 31% high or 66% low, and the top frequency 3%. Across 120 crystals, r²SCAN's static permittivity was typically 4% off below 20, and 21% above. Our DFT code gives the electrons' response and force constants. A repeat uses VASP. Our own scripts take slopes where runs give only forces or Berry phases, impose symmetry and sum rules, find the modes, and apply Gonze and Lee's formulas."}, "notes": ["Our DFT code calculated the response to a field and the vibrations at Γ by perturbation theory in revPBE, for the relaxed crystal."], "structure": {"cell": {"a": 14.469, "b": 5.208, "c": 12.804, "beta": 100.85}, "sites": [["Zn", "8f", 0.2104, 0.2668, 0.3287], ["Te", "4e", 0, 0.9872, 0.25], ["Te", "8f", 0.1493, 0.2449, 0.0629], ["O", "8f", 0.0787, 0.2081, 0.3451], ["O", "8f", 0.101, 0.0092, 0.6478], ["O", "8f", 0.2112, 0.4445, 0.1826], ["O", "8f", 0.2483, 0.5213, 0.4475]], "relaxed_in": "revPBE", "starting_structure": "a measured one from the Crystallography Open Database"}, "values": {"electronic_permittivity": 3.7, "static_permittivity": 13.4, "refractive_index": 1.923, "birefringence": 0.344, "lowest_optical_vibration_at_Γ_in_cm⁻¹": 27, "highest_vibration_at_Γ_without_the_longitudinal_shift_in_cm⁻¹": 730, "highest_vibration_at_Γ_with_the_longitudinal_shift_in_cm⁻¹": 743}, "notes_on_the_results": {"notes": ["Electronic permittivity ε∞, with the ions held: 3.20 along b, and from 3.34 to 4.55 in the plane of a and c, with a mean of 3.70. Well below the gap and above the vibrations, the mean gives a refractive index of 1.923, and the birefringence is 0.344. Light that passes straight through the layers has indices of 1.789 and 2.009, which differ by 0.220.", "Born charges in e, as means over directions, with their range over an element's sites: Zn +2.31, Te +3.29 to +3.77, O −2.20 to −1.62.", "Static permittivity, with the ions free and the cell held: 6.56 along b, and from 8.49 to 25.3 in the plane of a and c, with a mean of 13.4. For a field straight across the layers it is 12.6. Of the 9.74 that the ions add to the mean, 1.61 comes from the vibration at 140 cm⁻¹ (kinetic energy 43% O, 37% Te and 20% Zn), 1.39 from that at 81 cm⁻¹ (38% Te, 32% O and 30% Zn) and 1.23 from that at 254 cm⁻¹ (57% O, 27% Zn and 16% Te). The polar vibrations' mean frequency, weighted by what each adds and taken over inverse squares, is 132 cm⁻¹.", "Optical vibrations at Γ, without the longitudinal shift, run from 27 to 730 cm⁻¹, and number 75. The lowest one's kinetic energy is 64% Te, 20% O and 16% Zn, and the highest one's 93% O. With the field that a long polar wave brings, the highest frequency in any direction is 743 cm⁻¹."]}, "run_times": {"this_calculation": ["Our DFT code, revPBE DFPT Γ-point phonons, permittivity and Born charges with their ground state (26 atoms, 24 k-points, 24-point k-mesh for the density and further k-points of its own for the field's response): 2.8 min on 16 vCPUs (Intel Xeon)."]}}